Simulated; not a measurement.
{"formula": "W2MoTe2Se4", "space_group": "P-6m2", "property": "band gap", "method": {"name": "HSE06, without phonons or spin–orbit coupling, but for the values that name the coupling", "program": "dft", "known_error": "In our tests on 150 semiconductors to which it gave 1 to 4 eV, HSE06 missed the measured gap by 0.3 eV on average, and was up to about 1 eV too narrow in ionic ones."}, "notes": ["The change that spin–orbit coupling makes to the gap is from HSE06 made self-consistent with it.", "In our tests on 16 gaps under 4 eV, HSE06 with the coupling was 0.2 eV narrower than measured on average, and it can be 1 eV narrower in an ionic crystal."], "structure": {"cell": {"a": 3.372, "c": 20.915}, "sites": [["W", "2g", 0, 0, 0.3295], ["Mo", "1c", "1/3", "2/3", 0], ["Te", "2g", 0, 0, 0.089], ["Se", "2h", "1/3", "2/3", 0.251], ["Se", "2h", "1/3", "2/3", 0.4079]], "relaxed_in": "r²SCAN+rVV10", "starting_structure": "a calculated one from the Alexandria database"}, "values": {"band_gap_eV": 1.15, "gap_type": "indirect", "valence_top_at": "L", "conduction_bottom_at": "K", "least_direct_gap_eV": 1.25, "least_direct_gap_at": "H", "band_gap_with_spin_orbit_eV": 1.06, "gap_type_with_spin_orbit": "direct, or nearly so", "least_direct_gap_with_spin_orbit_eV": 1.06}, "ground_state": {"method": "r²SCAN+rVV10", "program": "dft", "energy_above_hull_meV_per_atom": 40, "band_gap_eV": 0.88, "band_gap_with_spin_orbit_eV": 0.81, "magnetic_order": "none"}, "run_times": {"this_property": ["HSE06 single point with band energies, 2 runs (9 atoms, bands at 3 k-points): 17 s (25 k-points) and 46 s (128 k-points) on 16 vCPUs (AMD EPYC).", "HSE06 single point (9 atoms, 128 k-points): 52 s on 16 vCPUs (AMD EPYC).", "HSE06+SOC single point with band energies (9 atoms, 25 k-points, bands at 3 k-points): 2.1 min on 16 vCPUs (AMD EPYC).", "Together these used 64 vCPU-minutes."]}}